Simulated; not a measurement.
{"property": "formation energy and charge levels of a defect in a 2D semiconductor or insulator", "host": "monolayer InSe (GaSe type)", "formula": "InSe", "defect": "C on a site of Se", "symbol": "C_Se", "series": ["Atoms on a site of Se, in monolayer InSe, with what is put in changing", "Monolayers with C on the site of an anion, with the host changing"], "method": "Plane-wave PAW DFT in our DFT code, on a free-standing monolayer that repeats only in its plane, with no symmetry and no vibrations. r²SCAN+rVV10 made 92 rough relaxations in a cell of 36 sites at one k-point, from different sites, remade bonds, random moves and net spins, and from the lowest neutral shapes among 120 relaxations in the learned potential PET-MAD and in another. r²SCAN+rVV10 relaxed the lowest few at each charge in the main cell of 144 sites at Γ, and HSE06, which has no dispersion here, relaxed the lowest few of those, and each charge's shape at the next. r²SCAN+rVV10 also tried HSE06's lowest. rev-vdW-DF2 relaxed only r²SCAN+rVV10's lowest, or failing that HSE06's. Each of these three functionals has its own lattice, which is held. Forces were brought under 0.025 eV/Å. The charges from −2 to +2 were tried. The screened hybrid is a single point on HSE06's structure. It is r²SCAN with a share of exact exchange that follows the sheet's calculated screening, from 14% at short range to 100% at long range. Spin–orbit coupling is only in the values that name it, which are single points with any moment along the normal. Each listed charge's lowest state in the main cell was tested by our DFT code's search for lower electronic states. A charged cell is corrected to a lone defect by our own form of the dielectric-slab correction (after Komsa and others, Phys. Rev. X 4, 031044), with r²SCAN+rVV10's static polarisabilities and the far atoms' potentials.", "lab_check_and_known_error": "This kind missed its lab check for levels, sites and ionisation energies, and passed it for the type of doping. The levels were measured by tunnelling in Mo and W dichalcogenides on substrates, while these sheets are free, and are themselves uncertain by 0.1 to 0.35 eV. With spin–orbit shifts added, HSE06's one-electron levels missed 21 measured depths by 0.30 eV on average (14% of the gap, against a mark of 10%), mostly by being shallower, and ordered 87% of clearly different pairs rightly. Its charge transition levels missed 12 by 0.29 eV (15%), the screened hybrid's by 0.27 (14%), and both ordered only 55% rightly. HSE06 had the measured type of doping in 24 of 26 cases, and the site, shape or spin in 10 of 14, some of them measured on thicker crystals, and two hosts' ionisation energies missed by 3% on average. Before doubtful measurements were set aside those were 25 of 29, 10 of 15 and, for three hosts, 6%. No formation energy was checked against a measurement. In r²SCAN+rVV10, and mostly in Mo and W dichalcogenides, a cell about twice as large moved formation energies and levels by 0.02 eV on average (under 1% of the mean energy or gap), though a shallow carrier's can move by 0.2. In that functional VASP repeated 49 formation energies to 0.02 eV on average (0.7% of their mean size), and 99 levels to under 0.01 eV (0.3% of the gap). In 59 cases from across this kind, a search with three times the starts found an HSE06 state that was over 0.1 eV lower (4% of a typical gap) at 10 of 195 charges, by up to 0.85 eV, though at none in a Mo or W dichalcogenide.", "definitions": "A defect counts as named while its guests stay near their sites and no other atom leaves its own by most of a bond. Other defects of the same atoms, such as swaps, weren't searched in full. Charge transition levels are thermodynamic, between the lowest shapes and spins found at each charge, and include the weakly screened energy of charging a sheet in vacuum. Of the band gaps, only the screened hybrid's and G₀W₀'s have that energy too, so a level just beyond another method's edge (a negative depth) can be inside a free sheet's gap. The screened hybrid's depths can be a few tenths of an eV too large, as its gap is mostly wider than G₀W₀'s and lacks spin–orbit coupling. A substrate or a dielectric would narrow the gap, and make donors and acceptors shallower. A carrier spreads over the cell if its mean weight on the outer half of the atoms is over 60% of that on all. A charge that is only such a carrier isn't counted, and a method that doesn't hold a charge has no value for its levels. A defect that is positive at mid-gap acts as a donor, and one that is negative as an acceptor, while a neutral one may still be a deep trap. There two charges are given where a level lies within 0.1 eV, and a neutral defect's spread carrier counts as given up. The screening length is 2π times the in-plane polarisability. One-electron levels are Kohn–Sham eigenvalues above that method's valence band, aligned by the far atoms with no charge correction. They're among the ten bands on either side of the last filled one, less those that spread over the cell. Without spin or spin–orbit coupling each holds two electrons. HSE06's solid reservoirs have r²SCAN+rVV10's cells, which are scaled to its own minimum unless they hold layers, chains or molecules. In a limit that is rich in one of the host's elements, the monolayer sets the other's, and no further compound is considered. A method in which the monolayer is unstable against its elements has no such limits. Heights count from the bent sheet, and nearest atoms are in Å from the defect's middle, with z along the normal. Moments are Hirshfeld's. A small v is a vacancy.", "notes": ["C_Se(+2) was 0.41 eV lower, in r²SCAN+rVV10's search, in a cell that had distorted as a whole, which isn't counted.", "C_Se(+2) bends or strains the whole cell, so its energy depends on the cell's size.", "In HSE06 the level to the charge -2 lies well inside the conduction band, and isn't listed.", "In the screened hybrid the charge +2 is stable over less than 0.15 eV, which is within the method's error."], "host_values": {"lattice_constants_Å": {"HSE06": [4.039], "r²SCAN+rVV10": [4.007], "rev-vdW-DF2": [4.049]}, "bonds_in_HSE06_Å": {"In–Se": [2.65], "In–In": [2.8]}, "band_gap_eV": {"HSE06": 2.27, "screened hybrid": 3.18, "r²SCAN+rVV10": 2.07, "rev-vdW-DF2": 1.46, "r²SCAN+rVV10 with spin–orbit coupling": 2.05, "G₀W₀ from r²SCAN, on HSE06's structure": 3.02}, "valence_band_from_the_vacuum_eV": {"HSE06": -6.43, "screened hybrid": -6.95, "r²SCAN+rVV10": -6.27, "rev-vdW-DF2": -6.16, "r²SCAN+rVV10 with spin–orbit coupling": -6.24}, "static_screening_length_in_r²SCAN+rVV10_Å": 40.1, "carriers_trapped_by_the_perfect_sheet": {"about": "In the same cells and methods, the sheet with no defect was searched for a pair of holes or of electrons that traps itself, from joined atoms and broken bonds, and in HSE06 for a single carrier, from a few distortions. A positive depth means that they are lower trapped than in the band, and a negative one that the state is metastable. No barrier to trapping was calculated, and none of this was checked against a measurement.", "states": [{"carriers": "a hole", "structure_in_HSE06": "No bond is made or broken. The largest moment is 0.09 μB, on Se.", "transition": "(+1/0)", "above_the_valence_band_eV": {"HSE06": -0.24, "screened hybrid": 0.2}}, {"carriers": "two holes", "structure_in_HSE06": "One In lies 1.09 Å outwards from a site of In, with 3 Se at 2.52 Å. One In lies 1.09 Å outwards from a site of In, with 3 Se at 2.52 Å. Those two sites are 2.80 Å apart, one above the other.", "transition": "(+2/0)", "above_the_valence_band_eV": {"HSE06": -0.41, "screened hybrid": -0.05, "r²SCAN+rVV10": -0.74}}]}, "formation_energy_eV_per_formula_unit": {"HSE06": -1.29, "r²SCAN+rVV10": -1.2, "rev-vdW-DF2": -0.89}}, "formation_energy_when_neutral_eV": {"from graphite and solid Se (P3_121)": {"HSE06": 5.12, "r²SCAN+rVV10": 4.95, "rev-vdW-DF2": 4.65}, "on the two limits": "They are lower bounds, since a guest's own compounds with the host's elements may form first, which can raise them by several eV.", "In-rich, with C from graphite": {"HSE06": 3.83, "r²SCAN+rVV10": 3.75, "rev-vdW-DF2": 3.76}, "Se-rich, with C from graphite": {"HSE06": 5.12, "r²SCAN+rVV10": 4.95, "rev-vdW-DF2": 4.65}}, "charge_with_the_Fermi_level_at_mid_gap": {"HSE06": "0", "screened hybrid": "0", "r²SCAN+rVV10": "0", "rev-vdW-DF2": "0"}, "charges_stable_within_the_gap": {"HSE06": [1, 0, -1], "screened hybrid": [2, 1, 0, -1]}, "charge_transition_levels": [{"transition": "(+2/+1)", "caution": "Some of these results are doubtful; see the notes after them.", "from_the_vacuum_eV": {"HSE06": -6.46, "screened hybrid": -6.64, "r²SCAN+rVV10": -6.59, "rev-vdW-DF2": -6.56, "r²SCAN+rVV10 with spin–orbit coupling": -6.59}, "above_the_valence_band_eV": {"HSE06": -0.02, "screened hybrid": 0.3, "r²SCAN+rVV10": -0.32, "rev-vdW-DF2": -0.4, "r²SCAN+rVV10 with spin–orbit coupling": -0.35}, "below_the_conduction_band_eV": {"HSE06": 2.29, "screened hybrid": 2.87, "r²SCAN+rVV10": 2.39, "rev-vdW-DF2": 1.87, "r²SCAN+rVV10 with spin–orbit coupling": 2.4}, "notes_on_the_results": {"caution": ["In the screened hybrid the perfect sheet's own level for trapped holes is deeper than this one or within 0.2 eV of it, so in this step the defect holds them little better, if at all."]}}, {"transition": "(+1/0)", "from_the_vacuum_eV": {"HSE06": -6.27, "screened hybrid": -6.33, "r²SCAN+rVV10": -6.26, "rev-vdW-DF2": -6.26, "r²SCAN+rVV10 with spin–orbit coupling": -6.26}, "above_the_valence_band_eV": {"HSE06": 0.16, "screened hybrid": 0.61, "r²SCAN+rVV10": 0.01, "rev-vdW-DF2": -0.1, "r²SCAN+rVV10 with spin–orbit coupling": -0.02}, "below_the_conduction_band_eV": {"HSE06": 2.11, "screened hybrid": 2.57, "r²SCAN+rVV10": 2.06, "rev-vdW-DF2": 1.56, "r²SCAN+rVV10 with spin–orbit coupling": 2.06}}, {"transition": "(0/-1)", "from_the_vacuum_eV": {"HSE06": -4.85, "screened hybrid": -5.08, "r²SCAN+rVV10": -4.91, "rev-vdW-DF2": -4.81, "r²SCAN+rVV10 with spin–orbit coupling": -4.92}, "above_the_valence_band_eV": {"HSE06": 1.58, "screened hybrid": 1.86, "r²SCAN+rVV10": 1.36, "rev-vdW-DF2": 1.35, "r²SCAN+rVV10 with spin–orbit coupling": 1.32}, "below_the_conduction_band_eV": {"HSE06": 0.69, "screened hybrid": 1.32, "r²SCAN+rVV10": 0.71, "rev-vdW-DF2": 0.11, "r²SCAN+rVV10 with spin–orbit coupling": 0.72}}], "agreement_of_the_methods": "HSE06, r²SCAN+rVV10 and rev-vdW-DF2 agree on the sign of the formation energy from the elements, and span 0.47 eV, or 9% of the largest. HSE06, screened hybrid, r²SCAN+rVV10 and rev-vdW-DF2 agree on its charge at mid-gap. From the vacuum, the 4 functionals' (+2/+1) levels span 0.18 eV, or 8% of HSE06's gap. From the vacuum, the 4 functionals' (+1/0) levels span 0.07 eV, or 3% of HSE06's gap. From the vacuum, the 4 functionals' (0/-1) levels span 0.27 eV, or 12% of HSE06's gap.", "states": [{"charge": 2, "method": "HSE06", "net_spin_μB": 0, "structure": "One In lies 1.18 Å outwards and 0.34 Å sideways from a site of In, with 3 Se at 2.50 (×2) and 2.57 Å. From it, that site's other neighbours are 1 In at 3.91 Å. One Se lies 1.33 Å inwards and 0.56 Å sideways from a site of Se, with 4 In at 2.57, 2.83 and 2.87 (×2) Å. One C lies 1.81 Å inwards and 0.55 Å sideways from a site of Se, with 4 In at 2.16, 2.22, 2.26 and 2.31 Å. Of the host's atoms, these have drawn apart: In–In from 2.80 to 3.32 Å. The sheet bends by 0.6 Å across the cell.", "Bader_charges_e": ["In +1.11", "Se -0.90", "C -1.37"], "one_electron_levels_in_the_gap_eV": {"HSE06": ["1.94: empty, 50% on In, 49% on Se", "2.09: empty, 47% on In, 46% on Se, 7% on C"], "r²SCAN+rVV10 with spin–orbit coupling": ["1.58 (×2): empty", "1.77 (×2): empty", "1.99 (×2): empty"]}, "charge_correction_eV": 2.78, "nearest_atoms": ["In 0.13 1.03 -2.79", "Se -1.64 -0.09 -1.30", "C 1.80 -0.93 0.75", "In 1.89 -2.63 2.07", "In -0.09 0.20 1.03", "In 1.88 -2.07 -1.21", "In 3.66 0.45 0.79", "Se -0.14 3.48 -3.20", "Se 2.12 -0.41 -3.30", "In -2.10 -2.90 -0.94", "In -4.30 0.97 -1.10", "Se 3.78 2.78 2.16", "Se -0.03 2.69 1.93", "Se 5.69 -0.33 2.36", "Se -4.03 -3.78 -2.46", "Se -6.03 -0.39 -2.52", "Se -2.02 -0.41 2.73", "Se 0.02 -3.68 -2.21", "In 4.14 0.92 -1.92", "In 2.06 4.40 -1.85", "Se -4.20 3.04 -2.71", "In -4.19 0.77 1.68", "Se 4.02 -3.87 2.74"], "next_states_found": [{"higher_by_eV": {"HSE06": 0.28}, "net_spin_μB": 0, "structure": "One In lies 1.21 Å outwards and 0.16 Å sideways from a site of In, with 3 Se at 2.51 (×2) and 2.53 Å. From it, that site's other neighbours are 1 In at 4.22 Å. One C lies 1.75 Å inwards and 0.53 Å sideways from a site of Se, with 4 In at 2.17 (×2), 2.28 and 2.33 Å. Around a taken site of Se, In–In has closed from 4.04 to 3.52 Å. Those two sites are 4.67 Å apart. Of the host's atoms, these have drawn apart: In–In from 2.80 to 3.31 Å. The sheet bends by 0.5 Å across the cell."}]}, {"charge": 1, "method": "HSE06", "net_spin_μB": 1, "structure": "One C lies 1.71 Å inwards and 0.54 Å sideways from a site of Se, with 4 In at 2.14, 2.23, 2.28 and 2.31 Å. Of the host's atoms, these have drawn apart: In–In from 2.80 to 3.32 Å. The sheet bends by 0.4 Å across the cell.", "largest_moments_μB": ["In 0.22", "In 0.18", "Se 0.14", "Se 0.11", "C 0.10", "Se 0.08", "Se 0.06"], "Bader_charges_e": ["C -1.36"], "one_electron_levels_in_the_gap_eV": {"HSE06": ["0.04: up, filled, 60% on Se, 36% on In", "0.91: down, empty, 47% on In, 44% on Se, 9% on C"], "r²SCAN+rVV10 with spin–orbit coupling": ["0.04 (×2): filled", "0.49: empty", "1.91: empty"]}, "charge_correction_eV": 0.69, "nearest_atoms": ["C 0.24 0.13 0.84", "In 1.69 1.01 2.13", "In -1.79 1.04 1.00", "In 1.22 0.69 -1.14", "In -0.06 -2.16 0.87", "Se -2.05 -3.37 2.28", "Se -3.95 -0.06 2.11", "Se 1.64 -3.48 2.45", "Se -2.20 3.21 2.45", "In -0.30 -2.65 -1.86", "In -2.35 0.97 -2.00", "Se -0.30 -0.23 -3.08", "Se 3.86 -0.21 2.80"], "next_states_found": [{"higher_by_eV": {"HSE06": 0.28}, "net_spin_μB": 1, "structure": "One In lies 1.94 Å outwards and 0.09 Å sideways from a site of In, with 3 Se at 2.66 (×2) and 2.77 Å. From it, that site's other neighbours are 1 In at 4.48 Å. One Se lies 1.26 Å inwards and 0.54 Å sideways from a site of Se, with 4 In at 2.77 (×3) and 2.78 Å. One C lies 1.84 Å inwards and 0.54 Å sideways from a site of Se, with 4 In at 2.15, 2.23, 2.26 and 2.31 Å. Of the host's atoms, these have drawn apart: In–In from 2.80 to 3.35 Å. The sheet bends by 0.6 Å across the cell."}]}, {"charge": 0, "method": "HSE06", "net_spin_μB": 0, "structure": "One C lies 1.64 Å inwards and 0.50 Å sideways from a site of Se, with 4 In at 2.11 and 2.27 (×3) Å. Of the host's atoms, these have drawn apart: In–In from 2.80 to 3.30 Å. The sheet bends by 0.4 Å across the cell.", "Bader_charges_e": ["C -1.37"], "one_electron_levels_in_the_gap_eV": {"HSE06": ["0.14: filled, 59% on Se, 37% on In", "0.20: filled, 48% on Se, 41% on In, 10% on C"], "r²SCAN+rVV10 with spin–orbit coupling": ["0.14 (×2): filled", "0.21 (×2): filled"]}, "nearest_atoms": ["C 0.22 0.13 0.92", "In 1.70 0.98 2.17", "In -1.86 1.03 0.91", "In -0.04 -2.13 0.91", "In 1.17 0.68 -1.08", "Se -3.94 -0.08 2.29", "Se -2.04 -3.38 2.29", "Se -2.19 3.19 2.49", "Se 1.66 -3.49 2.49", "In -2.39 1.04 -1.83", "In -0.29 -2.59 -1.83", "Se -0.33 -0.19 -3.03"], "next_states_found": [{"higher_by_eV": {"HSE06": 0.39}, "net_spin_μB": 0, "structure": "One C lies 0.79 Å inwards from a site of Se, with 3 In at 2.18 Å."}]}, {"charge": -1, "method": "HSE06", "net_spin_μB": 1, "structure": "One C lies 0.68 Å inwards from a site of Se, with 3 In at 2.16 Å.", "largest_moments_μB": ["C 0.69"], "Bader_charges_e": ["C -1.14"], "one_electron_levels_in_the_gap_eV": {"HSE06": ["0.20 (×2): up, filled, 51% on Se, 41% on In, 8% on C", "0.70: up, filled, 37% on Se, 32% on C, 31% on In", "0.03: down, filled, 65% on Se, 33% on In", "0.28 (×2): down, filled, 44% on Se, 43% on In, 13% on C"], "r²SCAN+rVV10 with spin–orbit coupling": ["0.03 (×3): filled", "0.21 (×2): filled", "0.29 (×2): filled", "0.74: filled"]}, "charge_correction_eV": 0.68, "nearest_atoms": ["C 0.00 0.00 1.98", "In 0.00 -2.10 1.46", "In -1.82 1.05 1.47", "In 1.82 1.05 1.46", "Se -2.00 3.46 2.65", "Se 2.00 -3.46 2.65", "Se 3.99 0.00 2.65", "Se 2.00 3.46 2.65", "Se -3.99 0.00 2.65", "Se -2.00 -3.46 2.65", "In -2.01 1.16 -1.35", "In 0.00 -2.32 -1.35", "In 2.01 1.16 -1.35"]}], "lowest_neutral_shapes_of_the_search": [{"method": "r²SCAN+rVV10, roughly, in the small cell", "above_the_lowest_eV": 0.0, "net_spin_μB": 0, "structure": "One C lies 1.62 Å inwards and 0.54 Å sideways from a site of Se, with 4 In at 2.12, 2.27 (×2) and 2.31 Å. Of the host's atoms, these have drawn apart: In–In from 2.78 to 3.27 Å. The sheet bends by 0.1 Å across the cell."}, {"method": "r²SCAN+rVV10, roughly, in the small cell", "above_the_lowest_eV": 0.11, "net_spin_μB": 0, "structure": "One C lies 0.77 Å inwards from a site of Se, with 3 In at 2.17 Å."}, {"method": "r²SCAN+rVV10, roughly, in the small cell", "above_the_lowest_eV": 0.95, "net_spin_μB": 0, "structure": "One In lies 0.79 Å outwards and 0.78 Å sideways from a site of In, with 1 C at 2.05 Å, 2 Se at 2.60 and 2.71 Å and 1 In at 3.33 Å. From it, that site's other neighbours are 1 In at 3.64 Å. One Se lies 1.39 Å inwards and 0.55 Å sideways from a site of Se, with 4 In at 2.71, 2.77 (×2) and 2.81 Å. One C lies 0.37 Å inwards and 0.34 Å sideways from a site of Se, with 3 In at 2.05 and 2.16 (×2) Å."}], "run_times": ["r²SCAN+rVV10 single point in our DFT code (36 atoms): 12 s on 4 vCPUs (AMD EPYC).", "r²SCAN+rVV10 rough relaxations of the search, up to eight in turn, in our DFT code, 20 runs (36 atoms): 45 to 893 s each on 4 vCPUs (AMD EPYC).", "relaxations with a learned potential, and not DFT (36 atoms): 2 s on one shared H100.", "relaxations with the learned potential PET-MAD, and not DFT (36 atoms): 50 s on 16 vCPUs (Intel Xeon).", "r²SCAN+rVV10 single point in our DFT code, 7 runs (144 atoms): 79 to 226 s each on 16 vCPUs (AMD EPYC).", "r²SCAN+rVV10 relaxation in our DFT code, 13 runs (144 atoms): 168 to 535 s each on 16 vCPUs (AMD EPYC).", "HSE06 single point in our DFT code (144 atoms): 15 s on one H200.", "HSE06 relaxation in our DFT code, 13 runs (144 atoms): 16 to 36 s each on one H200.", "HSE06 relaxation in our DFT code, 3 runs (144 atoms): 373 to 897 s each on 16 vCPUs (AMD EPYC).", "HSE06 search for a lower electronic state in our DFT code, 5 runs (144 atoms): 45 to 63 s each on one H200.", "r²SCAN+rVV10 search for a lower electronic state in our DFT code, 5 runs (144 atoms): 336 to 639 s each on 16 vCPUs (AMD EPYC, Intel Xeon).", "screened hybrid single point in our DFT code (144 atoms): 53 s on one H200.", "screened hybrid single point with a search for a lower electronic state in our DFT code, 5 runs (144 atoms): 72 to 171 s each on one H200.", "rev-vdW-DF2 single point in our DFT code (144 atoms): 48 s on 16 vCPUs (AMD EPYC).", "rev-vdW-DF2 relaxation with a search for a lower electronic state in our DFT code, 5 runs (144 atoms): 150 to 524 s each on 16 vCPUs (AMD EPYC, Intel Xeon).", "r²SCAN+rVV10 spin–orbit single point in our DFT code (144 atoms): 18 s on one H200.", "r²SCAN+rVV10 spin–orbit single point with a search for a lower electronic state in our DFT code, 5 runs (144 atoms): 15 to 47 s each on one H200."]}